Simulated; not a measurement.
{"formula": "RbPuTiBr6", "space_group": "C2/c", "property": "magnetic ordering temperature, exchange couplings and magnons", "method": {"name": "r²SCAN+U (U = 1 eV on Pu and 1.4 eV on Ti) fit to collinear orders' energies, with a classical Monte Carlo", "program": "The DFT code and UppASD 6.0.2", "known_error": "On oxides and fluorides with a U it was mostly too low, and came within a quarter of the measured ordering temperature for 7 of 9 in our first test but only 1 of 11 in a second, where it gave 0.1 to 2 times the measured one, and it was far too high for a ferromagnetic iodide."}, "notes": ["These values belong to the calculated collinear order, which may well not be the real one, and another order would have others.", "The couplings are from the energies of collinear orders, with the relaxed crystal held. 16 runs were made, in cells of up to 36 atoms. The k-meshes have 16 to 30 points.", "The Curie–Weiss temperature is much rougher than an ordering temperature, and can have the wrong sign where couplings compete.", "With a U the couplings and magnons may still be too strong. Classical spins order too low, which can hide that in the temperature.", "The remaining notes are on the crystal's structure and ground state.", "The crystal's structure is within 0.1 Å of space group P-31c.", "In our tests on five chlorides and bromides, the gap in r²SCAN with a U was up to 1.5 eV too narrow.", "r²SCAN+U can choose the wrong magnetic order, or give one to a crystal that really has none.", "With a U, an order of the d orbitals can distort a crystal far more than it really does."], "caution": "Some of these results are doubtful; see the notes after them.", "structure": {"cell": {"a": 7.245, "b": 12.588, "c": 15.181, "beta": 90.03}, "sites": [["Rb", "4a", 0, 0, 0], ["Pu", "4e", 0, 0.3347, 0.25], ["Ti", "4e", 0, 0.6658, 0.25], ["Br", "8f", 0.1285, 0.4919, 0.8575], ["Br", "8f", 0.168, 0.1879, 0.8561], ["Br", "8f", 0.1938, 0.1787, 0.3548]], "relaxed_in": "r²SCAN+U (U = 1 eV on Pu and 1.4 eV on Ti)", "starting_structure": "a calculated one from the Alexandria database"}, "values": {"curie_temperature_K": null}, "ground_state": {"method": "r²SCAN+U", "program": "dft", "energy_above_hull_meV_per_atom": 21, "magnetic_order": "ferromagnetic", "kind_of_order_is_decided_in_this_method": false}, "notes_on_the_results": {"notes": ["Because of the f moments of Pu, none of the figures below is given as a value.", "They are fitted to E = −Σ J e·e over pairs of unit vectors, so a positive J favours parallel spins. There are 8 couplings, out to 8.4 Å, which take in those of longer bonds. The fit misses the energies by 0.01 meV per spin, where those energies span 11 meV per spin. The spins are Pu 5.0 and Ti 2.0 μB, by the orders' net moments. Spin–orbit coupling is left out, and the functional describes the f moments of Pu badly, so what follows may be far from the truth.", "The chief couplings in meV, each with the first atom's number of such neighbours: Pu–Ti +7.18 (1 at 4.17 Å), +1.89 (2 at 4.20 Å), +0.01 (2 at 7.59 Å), +0.06 (2 at 8.36 Å); Pu–Pu +0.09 (2 at 7.25 Å), −0.10 (4 at 7.26 Å); Ti–Ti −0.51 (2 at 7.25 Å), −0.05 (4 at 7.26 Å).", "All of one atom's couplings add up to: Pu +10.9, Ti +9.89 meV.", "In the model this order is stable against every small turn, so no spiral, canting or other order lies lower.", "In a classical Monte Carlo (UppASD) it orders at 10 K, against 40 K in mean field. In one direction its order has next to no stiffness, since its layers or chains are hardly coupled or since couplings cancel, and a lone layer or chain of such spins never quite orders. So the Monte Carlo's figure is only an estimate: the temperature at which the order spreads across the finite sample that was simulated, or across one of its layers. Whether and where the real crystal orders would depend on its anisotropy and on quantum fluctuations, which are left out. The Curie–Weiss temperature is +28 K for these classical spins.", "Magnons, by UppASD's linear spin-wave theory without anisotropy: their band is 16 meV wide, and the stiffness D of ħω = Dq² is 4.7 meV Å², the geometric mean of three principal values that run from 0.48 to 25. That is an exchange stiffness A of 0.04 pJ/m.", "With the same couplings, quantum spins that all had one S would have mean-field and Curie–Weiss temperatures (S + 1)/S times as large as these classical ones. But the model's moments differ in size, and if the real spins do too, no such factor holds.", "The remaining notes are on the crystal's structure and ground state.", "The crystal's relaxation began in space group P-31c with 18 atoms in the primitive cell, and didn't keep that symmetry.", "The ground state's moments on plutonium are the spins alone, without the orbital moments that spin–orbit coupling brings. The real moments on plutonium, and their order, may be quite different, or they may vanish.", "The magnetic order is undecided, since the lowest states are too close to rank with confidence."]}, "run_times": {"this_property": ["r²SCAN+U single point, 16 runs (spin-polarised): from 73 s (18 atoms, 30 k-points) to 11 min (36 atoms, 16 k-points) on 16 vCPUs (Intel Xeon), summing to 57 min.", "UppASD, classical Heisenberg Monte Carlo temperature scan with the model's ground state and spin waves (4 spins and 26 couplings per cell, supercells of some thousands of spins): 42 s on 16 vCPUs (AMD EPYC).", "Together these used 15 vCPU-hours."]}}